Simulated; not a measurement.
{"molecule": "Mo(NMe2)2", "what": "How bis(dimethylamido)molybdenum ionises, takes up an electron and breaks into ions, in the gas", "formula": "C4H12MoN2", "ligands": {"NMe2": "dimethylamido"}, "about": "Each species is calculated as one molecule in vacuum, in its lowest form found. Molecules are chosen to fill series, and some have never been made.", "series": ["The ions of M(NMe2)2, in the gas", "The ions of MoX2, in the gas", "The ions of MoOₙ(NMe2)2, in the gas", "The ions of Mo(NtBu)ₙ(NMe2)2, in the gas", "The ions of MoCl₂₋ₙ(NMe2)ₙ, in the gas", "The ions of Mo(NMe2)ₙ, in the gas", "Ions by the loss of NMe2 from M(NMe2)2, in the gas", "Ions by the loss of X from MoX2, in the gas", "Ions by the loss of NMe2 from MoOₙ(NMe2)2, in the gas", "Ions by the loss of NMe2 from Mo(NtBu)ₙ(NMe2)2, in the gas", "Ions by the loss of NMe2 from Mo(NMe2)ₙ, in the gas"], "method": {"program": "PySCF 2.15.1, with density fitting. Our own code converges most of its orbitals, by direct minimisation, moves the atoms, and does some of its sums in a faster order.", "structures": "Relaxed in ωB97X-D3(BJ) and def2-TZVP (def2-SVP on C and H past 12 atoms), with core potentials beyond Kr, and with diffuse s and p functions for an anion. Differences of its forces gave the harmonic vibrations. Hirshfeld's charges and spins rest on spherical, spin-restricted Hartree–Fock atoms in their ground configurations, with fractional fillings.", "search": "A neutral's shapes, conformers and spins were searched with the learned potential OrbMol-v2, and then with DFT. Each ion was relaxed in its likely spins, first in def2-SVP, from the neutral's structure, from forms that the potential proposed and, with up to 8 atoms, from stretched and bent ones. NMe2⁺ also started with a hydrogen moved on to the radical's N, O or S. An ion is given in the lowest form that any start reached, even if its bonds changed. Other isomers weren't searched for, and may lie lower.", "energies": "Differences of single points on those structures, with all electrons and scalar relativity (X2C), in x2c-TZVPPall with diffuse s, p and d functions (on H, x2c-TZVPall with a diffuse s). Each electronic state is the lowest found in ωB97X-D3(BJ), and the other methods start from it. Open shells are unrestricted, and so is a singlet where that was found to lower it. The main method is ωB97M-V, whose VV10 term is added after convergence, and B2GP-PLYP is a double hybrid. Each species has the spin that is lowest in ωB97M-V, unless all three other functionals put another lower. PBE0, and r²SCAN more so, tend to spread a hole or an extra electron too widely, which makes such ions too stable. An anion counts only if it holds its electron, in ωB97M-V and at its own structure, since the energy of one that doesn't depends on the basis.", "CCSD(T)": "On BHandHLYP's determinant of the same state, in x2c-QZVPPall with diffuse s to f functions (on H, x2c-TZVPPall with diffuse s and p). The empty orbitals are cut to the natural ones with fillings over about 10⁻⁴, and MP2 adds the rest. The valence is correlated, with the outer core of groups 1 to 12 and the filled d shell of groups 13 and 14. It isn't extrapolated to a complete basis.", "shared_terms": "Every method's value includes the same spin–orbit shift, from two-component X2C with Boettger's screening, in a split-valence basis, with 30% exact and 70% non-collinear Slater exchange, whose spin part is scaled where a transition metal's spin would otherwise change. In tests that scaling itself lowered a state by up to 0.14 eV (2% of an ionisation energy), and which states had it isn't recorded. The shift can also miss much of a degenerate level's lowering, which matters most in small radicals of heavy metals. Adiabatic values and thresholds are for 0 K, with the same unscaled zero-point energies. Vertical ones have none. An affinity is positive where the anion lies below the neutral.", "neutrals_whose_search_was_refined_in_PBE0-D3(BJ)_in_dft": ["Mo(NMe2)2", "NMe2"]}, "checks_against_measurements": ["On 24 measured vertical ionisation energies of transition metals' compounds (d⁰ and d¹⁰ halides and oxides, metallocenes and two carbonyls), ωB97M-V is off by a mean of 0.22 eV (2.3%), which passes the limit of 5% that was set beforehand, as do its trends. It had no case like this one, so this counts as unchecked.", "On 23 measured adiabatic ionisation energies of transition metals' compounds (small oxides, carbonyls, Cp compounds and three monofluorides), ωB97M-V is off by a mean of 0.22 eV (2.9%), which passes the limit of 5% that was set beforehand, as do its trends. It had no case like this one, so this counts as unchecked.", "On 36 measured adiabatic electron affinities of transition metals' compounds (mostly oxides and carbonyls, with only two halides), ωB97M-V is off by a mean of 0.20 eV (9.8%), which passes the limit of 12% that was set beforehand, as do its trends. It had no case like this one, so this counts as unchecked.", "On 14 measured vertical detachment energies (two thirds of them of metal halides' closed-shell anions), ωB97M-V is off by a mean of 0.13 eV (2.7%), but that is too few to judge. It gave no value for 1 more. Its mean signed error is -2.0%, and its largest is 0.22 eV. Its differences between related molecules are 17% off, and 5 of the 5 that are clearly not zero have the right sign. The other methods' mean errors are PBE0-D3(BJ) 11.1% on 14, r²SCAN-D4 15.0% on 14, B2GP-PLYP-D3(BJ) 5.4% on 14, CCSD(T) 1.2% on 14.", "On 16 measured thresholds of dissociative ionisation (of halomethanes, three hydrides and three carbonyls), ωB97M-V is off by a mean of 0.25 eV (2.1%), which passes the limit of 3% that was set beforehand, as do its trends. It had no case like this one, so this counts as unchecked.", "Vertical affinities and the other thresholds have no check of their own."], "check_of_the_search": "120 of these molecules, of up to 25 atoms, were drawn at random and calculated again from other starts, with twice the search. Of 63 main-group ones, 59 kept their ionisation energies and adiabatic affinity within 0.05 eV (about 0.5% of an ionisation energy), and in 1 a value changed by over 0.2 eV or only one search found the ion. Of 57 with a transition metal, 54 kept their ionisation energies and adiabatic affinity within 0.05 eV (about 0.5% of an ionisation energy), and in none a value changed by over 0.2 eV or only one search found the ion.", "check_in_a_second_code": "Psi4 1.11 repeated ωB97M-V's single points for 56 small molecules drawn at random, from its own first guess and with no search for the electronic state. Of 99 adiabatic ionisation energies and affinities, 88 agree within 0.02 eV (about 0.2% of an ionisation energy, or 1% of an affinity), and 9 differ by over 0.1 eV. In 8 of those Psi4's total energies are the higher, as they would be if it stopped in a higher state. The median difference is 0.3 meV. ", "doubts": ["Some of these results are doubtful; see the notes after them."], "ionisation": {"vertical_ionisation_energy": {"eV": {"ωB97M-V": 6.53, "PBE0-D3(BJ)": 6.42, "r²SCAN-D4": 6.36, "B2GP-PLYP-D3(BJ)": 6.68, "CCSD(T)": 6.54}, "agreement": "They agree on its sign, and span 0.32 eV (5% of ωB97M-V's).", "of_which_eV": {"spin–orbit": 0.0}}, "adiabatic_ionisation_energy": {"eV": {"ωB97M-V": 5.84, "PBE0-D3(BJ)": 5.78, "r²SCAN-D4": 5.69, "B2GP-PLYP-D3(BJ)": 5.68, "CCSD(T)": 5.8}, "agreement": "They agree on its sign, and span 0.16 eV (3% of ωB97M-V's).", "of_which_eV": {"zero-point": 0.03, "spin–orbit": 0.0}}, "the_ion's_relaxation_from_the_neutral's_structure_in_ωB97M-V_eV": -0.72, "the_orbital_that_is_emptied_in_ωB97M-V": {"percent_on": {"Mo 5s": 39, "Mo 4d": 31, "N 2p": 21, "beyond the free atoms' filled and partly filled shells": 5}, "rms_radius_Å": 1.9, "without_that_electron_it_is_a": "quartet"}}, "attachment": {"vertical_electron_affinity": {"eV": {"ωB97M-V": 0.45, "PBE0-D3(BJ)": 0.21, "r²SCAN-D4": 0.17, "B2GP-PLYP-D3(BJ)": 0.24, "CCSD(T)": 0.43}, "agreement": "They agree on its sign, and span 0.28 eV (62% of ωB97M-V's).", "of_which_eV": {"spin–orbit": 0.0}}, "adiabatic_electron_affinity": {"eV": {"ωB97M-V": 0.59, "PBE0-D3(BJ)": 0.31, "r²SCAN-D4": 0.26, "B2GP-PLYP-D3(BJ)": 0.41, "CCSD(T)": 0.58}, "agreement": "They agree on its sign, and span 0.33 eV (56% of ωB97M-V's).", "of_which_eV": {"zero-point": 0.05, "spin–orbit": 0.0}}, "anion's_vertical_detachment_energy": {"eV": {"ωB97M-V": 0.61, "PBE0-D3(BJ)": 0.3, "r²SCAN-D4": 0.23, "B2GP-PLYP-D3(BJ)": 0.41, "CCSD(T)": 0.56}, "agreement": "They agree on its sign, and span 0.38 eV (62% of ωB97M-V's).", "of_which_eV": {"spin–orbit": 0.0}}, "the_ion's_relaxation_from_the_neutral's_structure_in_ωB97M-V_eV": -0.1, "the_extra_electron's_orbital_in_the_relaxed_anion_in_ωB97M-V": {"percent_on": {"Mo 5s": 65, "Mo 4d": 26}, "rms_radius_Å": 2.6, "without_that_electron_it_is_a": "quintet"}}, "breaking": {"a_threshold_is": "The least energy that an electron has to bring, for two parts at rest in their lowest forms. An ion can appear later than that, since no barrier or rate of breaking is calculated, and attachment happens only at the molecule's resonances, which aren't calculated either. A negative threshold means that the step gives out energy. To break a bond into neutrals or an ion pair, an electron usually has to excite the molecule first, which can take several eV more than the energy given. Only the breaks that are listed were calculated, and another, such as one within a ligand or the loss of H2 or HX, may need less.", "breaks": [{"parts": [{"species": "Mo(NMe2)", "name": "(dimethylamido)molybdenum", "spins": {"Mo(NMe2)": "sextet", "Mo(NMe2)⁺": "quintet", "Mo(NMe2)⁻": "quintet"}, "in_ωB97M-V_eV": {"adiabatic ionisation energy": 6.14, "adiabatic electron affinity": 0.66}}, {"species": "NMe2", "name": "dimethylaminyl radical", "spins": {"NMe2": "doublet", "NMe2⁺": "singlet", "NMe2⁻": "singlet"}, "in_ωB97M-V_eV": {"adiabatic ionisation energy, to NMe2⁺ (rearranged)": 5.76, "adiabatic electron affinity": 0.47}, "notes": ["NMe2⁺ has 1 stretched or broken C–H bond (1.97 Å) and 1 new N–H contact at a bonding distance (1.02 Å).", "In the search's def2-SVP, the lowest form with the neutral's bonds is a triplet 3.2 eV higher, which may not be a minimum."]}], "thresholds": [{"bond dissociation energy at 0 K": "Mo(NMe2)2 → Mo(NMe2) + NMe2", "eV": {"ωB97M-V": 3.12, "PBE0-D3(BJ)": 3.09, "r²SCAN-D4": 3.02, "B2GP-PLYP-D3(BJ)": 3.32, "CCSD(T)": 3.36}, "agreement": "They agree on its sign, and span 0.34 eV (11% of ωB97M-V's).", "of_which_eV": {"zero-point": -0.13, "spin–orbit": 0.0}}, {"dissociative ionisation": "e⁻ + Mo(NMe2)2 → Mo(NMe2)⁺ + NMe2 + 2 e⁻", "eV": {"ωB97M-V": 9.25, "PBE0-D3(BJ)": 9.18, "r²SCAN-D4": 9.09, "B2GP-PLYP-D3(BJ)": 9.46, "CCSD(T)": 9.43}, "agreement": "They agree on its sign, and span 0.37 eV (4% of ωB97M-V's).", "of_which_eV": {"zero-point": -0.1, "spin–orbit": 0.0}, "dissociation_energy_of_Mo(NMe2)2⁺_into_these_in_ωB97M-V_eV": 3.41}, {"dissociative ionisation": "e⁻ + Mo(NMe2)2 → Mo(NMe2) + NMe2⁺ (rearranged) + 2 e⁻", "eV": {"ωB97M-V": 8.87, "PBE0-D3(BJ)": 8.98, "r²SCAN-D4": 9.01, "B2GP-PLYP-D3(BJ)": 9.05, "CCSD(T)": 9.09}, "agreement": "They agree on its sign, and span 0.22 eV (2% of ωB97M-V's).", "of_which_eV": {"zero-point": 0.02, "spin–orbit": 0.0}, "dissociation_energy_of_Mo(NMe2)2⁺_into_these_in_ωB97M-V_eV": 3.03}, {"dissociative attachment": "e⁻ + Mo(NMe2)2 → Mo(NMe2)⁻ + NMe2", "eV": {"ωB97M-V": 2.46, "PBE0-D3(BJ)": 2.68, "r²SCAN-D4": 2.63, "B2GP-PLYP-D3(BJ)": 2.81, "CCSD(T)": 2.66}, "agreement": "They agree on its sign, and span 0.35 eV (14% of ωB97M-V's).", "of_which_eV": {"zero-point": -0.16, "spin–orbit": 0.0}, "dissociation_energy_of_Mo(NMe2)2⁻_into_these_in_ωB97M-V_eV": 3.05}, {"dissociative attachment": "e⁻ + Mo(NMe2)2 → Mo(NMe2) + NMe2⁻", "eV": {"ωB97M-V": 2.65, "PBE0-D3(BJ)": 2.69, "r²SCAN-D4": 2.62, "B2GP-PLYP-D3(BJ)": 2.86, "CCSD(T)": 2.85}, "agreement": "They agree on its sign, and span 0.24 eV (9% of ωB97M-V's).", "of_which_eV": {"zero-point": -0.21, "spin–orbit": 0.0}, "dissociation_energy_of_Mo(NMe2)2⁻_into_these_in_ωB97M-V_eV": 3.24}, {"ion pair": "e⁻ + Mo(NMe2)2 → Mo(NMe2)⁻ + NMe2⁺ (rearranged) + e⁻", "eV": {"ωB97M-V": 8.21, "PBE0-D3(BJ)": 8.57, "r²SCAN-D4": 8.62, "B2GP-PLYP-D3(BJ)": 8.54, "CCSD(T)": 8.39}, "agreement": "They agree on its sign, and span 0.41 eV (5% of ωB97M-V's).", "of_which_eV": {"zero-point": -0.01, "spin–orbit": 0.0}}]}], "notes": ["In ωB97M-V the lowest dissociative ionisation here is e⁻ + Mo(NMe2)2 → Mo(NMe2) + NMe2⁺ (rearranged) + 2 e⁻, at 8.87 eV. It's the lowest in the other methods too.", "Of the thresholds given, the lowest whose ion keeps its own bonds is e⁻ + Mo(NMe2)2 → Mo(NMe2)⁺ + NMe2 + 2 e⁻, at 9.25 eV.", "In ωB97M-V the lowest dissociative attachment here is e⁻ + Mo(NMe2)2 → Mo(NMe2)⁻ + NMe2, at 2.46 eV. It's the lowest in the other methods too."]}, "structures": [{"species": "Mo(NMe2)2", "spin": "quintet", "⟨S²⟩_in_ωB97M-V": 6.02, "spins_relaxed": ["singlet", "triplet", "quintet"], "electronic_energies_of_other_low_spins_over_this_one_eV": {"triplet": {"ωB97M-V": 0.31, "PBE0-D3(BJ)": 0.61, "r²SCAN-D4": 0.65, "B2GP-PLYP-D3(BJ)": 0.35}}, "in_ωB97X-D3(BJ)": {"parts": [{"part": "Mo", "count": 1, "Hirshfeld_charge_e": 0.39, "Hirshfeld_spin": 3.75}, {"part": "NMe2", "count": 2, "distances_Å": {"Mo–N": 1.968}, "Hirshfeld_charge_e": -0.19, "Hirshfeld_spin": 0.12}], "angles_degrees": {"N–Mo–N": [140]}, "zero_point_energy_eV": 4.448, "atoms_Å": "Mo 0.000 0.000 0.000; C -2.814 1.071 -0.233; N -1.813 0.453 0.618; C -2.399 -0.090 1.831; H -3.295 1.930 0.274; H -3.616 0.361 -0.516; H -2.354 1.450 -1.161; H -1.629 -0.580 2.449; H -3.189 -0.837 1.614; H -2.859 0.709 2.445; C 0.976 -1.500 -2.432; N 0.947 -1.418 -0.982; C 1.391 -2.656 -0.365; H 0.609 -0.563 -2.881; H 0.350 -2.331 -2.814; H 2.006 -1.665 -2.803; H 2.442 -2.880 -0.629; H 1.334 -2.584 0.734; H 0.777 -3.522 -0.682"}}, {"species": "Mo(NMe2)2⁺", "spin": "quartet", "⟨S²⟩_in_ωB97M-V": 3.77, "spins_relaxed": ["doublet", "quartet", "sextet"], "electronic_energies_of_other_low_spins_over_this_one_eV": {"doublet": {"ωB97M-V": 0.51, "PBE0-D3(BJ)": 0.58, "r²SCAN-D4": 0.52, "B2GP-PLYP-D3(BJ)": 0.55, "note": "This is a mixture of spins (⟨S²⟩ is 1.66 in ωB97M-V), so the pure doublet's gap may differ much."}}, "starts_relaxed": {"by the learned potential": 48, "by DFT": 5}, "in_ωB97X-D3(BJ)": {"parts": [{"part": "Mo", "count": 1, "Hirshfeld_charge_e": 0.68, "Hirshfeld_spin": 2.8}, {"part": "NMe2", "count": 2, "distances_Å": {"Mo–N": 1.86}, "Hirshfeld_charge_e": 0.16, "Hirshfeld_spin": 0.1}], "angles_degrees": {"N–Mo–N": [131]}, "zero_point_energy_eV": 4.482, "atoms_Å": "Mo 0.000 0.000 0.000; C -0.349 3.055 0.447; N -0.111 1.832 -0.297; C 0.127 1.950 -1.735; H 0.520 3.729 0.362; H -1.240 3.573 0.057; H -0.511 2.815 1.506; H 0.296 0.935 -2.177; H -0.742 2.377 -2.260; H 1.032 2.540 -1.953; C 0.027 -2.375 1.092; N -0.185 -1.004 1.555; C -0.453 -0.804 2.967; H 0.909 -2.834 1.567; H 0.223 -2.378 -0.010; H -0.863 -3.003 1.253; H -0.591 0.267 3.167; H -1.369 -1.343 3.261; H 0.389 -1.176 3.572"}}, {"species": "Mo(NMe2)2⁻", "spin": "quartet", "⟨S²⟩_in_ωB97M-V": 3.83, "spins_relaxed": ["doublet", "quartet", "sextet"], "electronic_energies_of_other_low_spins_over_this_one_eV": {"sextet": {"ωB97M-V": 0.48, "PBE0-D3(BJ)": 0.18, "r²SCAN-D4": 0.16, "B2GP-PLYP-D3(BJ)": 0.39}}, "starts_relaxed": {"by the learned potential": 48, "by DFT": 5}, "in_ωB97X-D3(BJ)": {"parts": [{"part": "Mo", "count": 1, "Hirshfeld_charge_e": -0.07, "Hirshfeld_spin": 2.9}, {"part": "NMe2", "count": 2, "distances_Å": {"Mo–N": 2.015}, "Hirshfeld_charge_e": -0.47, "Hirshfeld_spin": 0.05}], "angles_degrees": {"N–Mo–N": [159]}, "zero_point_energy_eV": 4.399, "atoms_Å": "Mo 0.000 0.000 0.000; C -0.886 0.458 -2.906; N -1.277 0.342 -1.521; C -2.658 0.732 -1.354; H 0.171 0.177 -3.034; H -1.009 1.497 -3.293; H -1.493 -0.204 -3.565; H -2.955 0.657 -0.296; H -3.346 0.084 -1.943; H -2.843 1.781 -1.684; C 0.997 0.809 2.790; N 1.342 0.383 1.453; C 2.766 0.496 1.241; H 1.300 1.865 2.987; H 1.494 0.183 3.566; H -0.090 0.737 2.950; H 3.342 -0.147 1.945; H 3.030 0.188 0.217; H 3.134 1.539 1.386"}}], "notes_on_the_results": {"doubts": ["In the reference determinant of B2GP-PLYP-D3(BJ), Mo(NMe2)2⁻ is a mixture of spins (⟨S²⟩ is 4.14, against 3.75 for a pure quartet), which makes B2GP-PLYP-D3(BJ) less sure.", "In the reference determinant of B2GP-PLYP-D3(BJ), Mo(NMe2)⁻ is a mixture of spins (⟨S²⟩ is 6.49, against 6.00 for a pure quintet), which makes B2GP-PLYP-D3(BJ) less sure.", "In the reference determinant of CCSD(T), Mo(NMe2)2⁺ at the neutral's structure is a mixture of spins (⟨S²⟩ is 4.17, against 3.75 for a pure quartet), which makes CCSD(T) and B2GP-PLYP-D3(BJ) less sure.", "In the reference determinant of B2GP-PLYP-D3(BJ), Mo(NMe2)2⁻ at the neutral's structure is a mixture of spins (⟨S²⟩ is 4.25, against 3.75 for a pure quartet), which makes B2GP-PLYP-D3(BJ) less sure."]}, "run_times": ["ωB97X-D3(BJ) relaxations of a neutral species, with its vibrations, and its single points in four functionals and with spin–orbit coupling, and its ions at that structure, its Hartree–Fock orbitals and its dipole in small fields, in PySCF (19 atoms): 1,839 s on 8 vCPUs (AMD EPYC).", "CCSD(T) in a quadruple-zeta basis, in PySCF, 6 runs (19 atoms): 7,086 to 14,939 s each on 32 vCPUs (AMD EPYC, Intel Xeon).", "search over the ions' shapes, conformers and spins, with the learned potential OrbMol-v2, 3 runs (9 to 19 atoms): 53 to 173 s each on 4 vCPUs (AMD EPYC).", "ωB97X-D3(BJ) relaxations of a cation, with its vibrations, and its single points in four functionals and with spin–orbit coupling, in PySCF (19 atoms): 2,523 s on 8 vCPUs (AMD EPYC).", "ωB97X-D3(BJ) relaxations of an anion, with its vibrations, and its single points in four functionals and with spin–orbit coupling, in PySCF (19 atoms): 2,958 s on 8 vCPUs (AMD EPYC).", "search over shapes, conformers and spins, with the learned potential OrbMol-v2 (10 atoms): 32 s on 4 vCPUs (AMD EPYC).", "ωB97X-D3(BJ) relaxations of a neutral species, with its vibrations, and its single points in four functionals and with spin–orbit coupling, and its ions at that structure, its Hartree–Fock orbitals and its dipole in small fields, in PySCF, 2 runs (9 to 10 atoms): 333 to 1,298 s each on 4 vCPUs (AMD EPYC).", "CCSD(T) in a quadruple-zeta basis, in PySCF, 6 runs (10 atoms): 398 to 826 s each on 16 vCPUs (AMD EPYC).", "ωB97X-D3(BJ) relaxations of a cation, with its vibrations, and its single points in four functionals and with spin–orbit coupling, in PySCF, 2 runs (9 to 10 atoms): 185 to 642 s each on 4 vCPUs (Intel Xeon).", "ωB97X-D3(BJ) relaxations of an anion, with its vibrations, and its single points in four functionals and with spin–orbit coupling, in PySCF, 2 runs (9 to 10 atoms): 236 to 1,327 s each on 4 vCPUs (AMD EPYC).", "CCSD(T) in a quadruple-zeta basis, in PySCF, 3 runs (9 atoms): 47 to 250 s each on 4 vCPUs (AMD EPYC, Intel Xeon)."]}